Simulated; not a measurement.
{"formula": "In4As3P", "space_group": "Pmm2", "property": "surface energy and band edges", "of": {"face": "(0 0 1)", "terminations": ["half a plane of In, with AsP at 1.48 Å beneath it as cut", "half a plane of In, with 2 As at 1.53 Å beneath it as cut"]}, "method": {"name": "r²SCAN+rVV10 on a slab, with HSE06 for the band edges that are marked so", "program": "dft", "known_error": "In our tests on ten faces, ionisation energies were on average 0.4 eV off in HSE06 and 0.8 in r²SCAN, and up to 1.1 and 1.7 too low (MgO), and seven faces' affinities 0.3 and 0.4 eV off on average, and up to 0.9 and 1.2; the surface energy is untested."}, "notes": ["The cut leaves half of one plane on each side, and a face that ends in a whole plane can have very different values.", "The cut breaks 8.2 In–As (2.63 to 2.64 Å) and 2.7 In–P (2.56 Å) bonds per nm², for the two new faces together.", "The slab's two sides differ, so its energy and stress are their means, and any pair of numbers is in the order of the terminations.", "The slab is bare and stoichiometric. A learned potential (PET-OMat) chose its cut and starting positions, from which r²SCAN+rVV10 relaxed it, with its middle held. A reconstruction may have been missed."], "caution": "Some of these results are doubtful; see the notes after them.", "values": {"mean_surface_energy_J_per_m2": 0.92, "ionisation_energy_eV": [4.81, 4.75], "electron_affinity_eV": [4.47, 4.42], "ionisation_energy_hse06_eV": [4.92, 4.86], "electron_affinity_hse06_eV": [4.29, 4.22], "mean_tensile_surface_stress_averaged_over_directions_N_per_m": 0.3, "outer_atoms_move_out_from_slab_middle_A": [{"In": -1.16}, {"In": -1.21}]}, "structure": {"cell": {"a": 4.264, "b": 8.531, "c": 6.032}, "sites": [["In", "1a", 0, 0, 0], ["In", "1b", 0, 0.5, 0.0151], ["In", "2h", 0.5, 0.2559, 0.4998], ["As", "1c", 0.5, 0, 0.2544], ["As", "2g", 0, 0.2536, 0.7538], ["P", "1d", 0.5, 0.5, 0.2532]], "relaxed_in": "r²SCAN+rVV10", "starting_structure": "a calculated one from the Materials Project", "slab": {"atoms": 64, "thickness_A": 24.1, "surface_cell": {"a": 8.53, "b": 8.53, "gamma": 90.0}}}, "ground_state": {"method": "r²SCAN+rVV10", "program": "dft", "energy_above_hull_meV_per_atom": 2, "magnetic_order": "none"}, "notes_on_the_results": {"notes": ["Relaxing moves In atoms by up to 1.2 Å, so the values are of a face that has rearranged, and may no longer end as it was cut.", "Another cut of this face gives 0.98 J/m², as the mean of its two sides.", "The remaining notes are on the crystal's structure and ground state.", "In r²SCAN+rVV10, a gap as narrow as this crystal's is often half the real one, or less."]}, "run_times": {"this_property": ["The learned potential PET-OMat, first guess at the structure, which DFT may not use (8 atoms): 8 s on 4 vCPUs (AMD EPYC).", "The learned potential PET-OMat, screening and relaxations of candidate slabs, 3 runs (at most 128 atoms): from 32 s (1 face) to 3.5 min (13 faces) on 16 vCPUs, summing to 5.4 min.", "r²SCAN+rVV10 single point, 20 runs: from 16 s (16 atoms, 35 k-points, cell with vacuum) to 4.0 min (64 atoms, 49 k-points, cell with vacuum) on 16 vCPUs (AMD EPYC), summing to 20 min.", "r²SCAN+rVV10 single point, 6 runs: from 11 s (8 atoms, 140 k-points) to 38 s (16 atoms, 35 k-points, cell with vacuum) on 4 vCPUs, summing to 2.3 min.", "r²SCAN+rVV10 relaxation in a fixed cell (16 atoms, 24 k-points, cell with vacuum, 4 steps): 41 s on 4 vCPUs (Intel Xeon 6975P-C).", "r²SCAN+rVV10 relaxation in a fixed cell, 9 runs (cell with vacuum): from 22 s (16 atoms, 24 k-points, 5 steps) to 3.0 min (64 atoms, 9 k-points, 8 steps) on 16 vCPUs (AMD EPYC), summing to 10 min.", "r²SCAN+rVV10 single point with band energies, 5 runs (cell with vacuum): from 51 s (24 atoms, 35 k-points, bands at 26 k-points) to 3.2 min (64 atoms, 16 k-points, bands at 16 k-points) on 16 vCPUs (AMD EPYC), summing to 8.2 min.", "r²SCAN+rVV10 single point with band energies (8 atoms, 108 k-points, bands at 1 k-point): 15 s on 4 vCPUs (AMD EPYC).", "HSE06 single point with band energies (8 atoms, 108 k-points, bands at 3 k-points): 49 s on 16 vCPUs (AMD EPYC).", "HSE06 single point, 5 runs (cell with vacuum): from 3.9 min (16 atoms, 12 k-points) to 46 min (48 atoms, 4 k-points) on 16 vCPUs (AMD EPYC), summing to 1.8 h.", "Together these used 41 vCPU-hours.", "These runs were for 5 cuts of its faces together."]}}